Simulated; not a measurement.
{"formula": "C3H9NOSi", "space_group": "P2_1/c", "property": "relaxed structure and formation energy", "method": {"name": "r²SCAN+rVV10", "program": "dft", "known_error": "On molecular and organic crystals with hydrogen in our tests, none with a Hubbard U, it put 14 formation energies 0.1 eV per atom below their measured enthalpies, and made volumes 5% too small, on average. Its competing phases and elements may have used any of our builds. Put on one zero, their energies agreed within 0.13 meV per atom in nine of ten, but about one magnetic run in fifty ended in another state."}, "notes": ["The hull is built from a list of measured and predicted phases of these elements, in the same method. Most of those were relaxed by a learned potential and then loosely by DFT, which in a few left the potential's cell as it was.", "The formation energy leaves out zero-point energy, which matters with so much hydrogen.", "The cohesive energy is relative to free atoms, and not to free molecules.", "An organic compound can lie far above the hull and still keep, since its bonds change only over high barriers.", "The groups are judged by their atoms' distances, and leave out bonds to metals.", "A label such as H1 counts that element's sites, in the structure's order.", "The formation energy is relative to N₂ molecules, H₂ molecules, diamond Si, graphite and O₂ molecules.", "Our list of phases has no other structure of this formula, so none was compared.", "In a crystal of molecules, the gap in r²SCAN+rVV10 was typically 35 to 45% narrower than by G₀W₀ in our tests."], "values": {"formation_energy_eV_per_atom": -0.18, "energy_above_hull_meV_per_atom": 436, "cohesive_energy_eV_per_atom": 3.95, "band_gap_eV": 4.71, "gap_is_direct": false, "least_direct_gap_eV": 4.72, "density_g_per_cm3": 1.23, "volume_Å3_per_atom": 9.29, "magnetic_order": "none", "covalent_groups_of_non_metals_per_formula_unit": {"C3H9NOSi": 1}, "dimensions_of_bonding": 0, "is_polar": false, "nearest_neighbours_Å": {"H–C": 1.09, "N–C": 1.28, "N–O": 1.43, "H–Si": 1.48}, "neighbours": {"N": "1 C at 1.28 Å and 1 O at 1.43 Å (C–N–O 114°)", "H1, H2, H3, H4, H5 and H6": "1 C at 1.09 to 1.10 Å", "H7, H8 and H9": "1 Si at 1.48 Å", "Si": "3 H at 1.48 Å and 1 O at 1.68 Å [SiH₃O tetrahedron, angles 103 to 113°]", "C1 and C3": "3 H at 1.09 to 1.10 Å and 1 C at 1.49 Å", "C2": "1 N at 1.28 Å and 2 C at 1.49 Å", "O": "1 N at 1.43 Å and 1 Si at 1.68 Å (N–O–Si 105°)"}, "shortest_distances_of_other_pairs_Å": {"Si–Si": 3.75}, "lowest_mixture_of_other_formulas": [{"formula": "CH4", "space_group": "I-43m", "share_of_atoms": 0.667, "formation_energy_eV_per_atom": -0.258, "structure_is_from": "the Materials Project"}, {"formula": "Si2ON2", "space_group": "Cmc2_1", "share_of_atoms": 0.111, "formation_energy_eV_per_atom": -1.873, "structure_is_from": "the Materials Project"}, {"formula": "NH3", "space_group": "P2_13", "share_of_atoms": 0.089, "formation_energy_eV_per_atom": -0.365, "structure_is_from": "the Materials Project"}, {"formula": "SiO2", "space_group": "P3_221", "share_of_atoms": 0.067, "formation_energy_eV_per_atom": -3.055, "structure_is_from": "the Materials Project"}, {"formula": "C", "share_of_atoms": 0.067}], "energy_above_that_mixture_meV_per_atom": 436}, "measured": ["Measured at an unlisted temperature: a = 8.393 Å, b = 7.520 Å, c = 9.706 Å and β = 91.45° (Losehand and Mitzel, Journal of the Chemical Society Dalton Transactions, 1998; COD 7028142). The relaxed volume is 9.0% smaller. In the measured cell, the relaxed fractional coordinates put every atom but H within 0.12 Å of its measured place, and every H within 0.27 Å. A measured place of H is often rough, above all where it was found with X-rays, which hardly see H and put it too near the atom that it is bonded to.", "Measured: volume 10.21 Å³/atom (293 K, diffraction)."], "structure": {"cell": {"a": 8.241, "b": 7.24, "c": 9.359, "beta": 93.18}, "sites": [["N", "4e", 0.214, 0.0637, 0.3419], ["H", "4e", 0.0961, 0.7056, 0.691], ["H", "4e", 0.0823, 0.5494, 0.1746], ["H", "4e", 0.1019, 0.6895, 0.0214], ["H", "4e", 0.1602, 0.1342, 0.0792], ["H", "4e", 0.1581, 0.0128, 0.9171], ["H", "4e", 0.3345, 0.1385, 0.9762], ["H", "4e", 0.3573, 0.0777, 0.6883], ["H", "4e", 0.4117, 0.7716, 0.8706], ["H", "4e", 0.4093, 0.6191, 0.6391], ["Si", "4e", 0.4655, 0.607, 0.7915], ["C", "4e", 0.0469, 0.6805, 0.1248], ["C", "4e", 0.1336, 0.1964, 0.3941], ["C", "4e", 0.2026, 0.1388, 0.9705], ["O", "4e", 0.3864, 0.0855, 0.361]], "relaxed_in": "r²SCAN+rVV10", "before_relaxation": {"source": "a measured one from the Crystallography Open Database", "space_group": "P2_1/c", "cell": {"a": 8.393, "b": 7.52, "c": 9.706, "beta": 91.45}, "sites": [["N", "4e", 0.2072, 0.0694, 0.3353], ["H", "4e", 0.0798, 0.712, 0.6828], ["H", "4e", 0.0813, 0.5793, 0.1804], ["H", "4e", 0.1005, 0.6798, 0.0401], ["H", "4e", 0.158, 0.1531, 0.0559], ["H", "4e", 0.1687, 0.0441, 0.9274], ["H", "4e", 0.3114, 0.1467, 0.9789], ["H", "4e", 0.3812, 0.0656, 0.6879], ["H", "4e", 0.4095, 0.7426, 0.8604], ["H", "4e", 0.421, 0.6095, 0.6578], ["Si", "4e", 0.459, 0.594, 0.79], ["C", "4e", 0.0484, 0.6836, 0.1276], ["C", "4e", 0.1292, 0.1943, 0.3909], ["C", "4e", 0.1975, 0.153, 0.9708], ["O", "4e", 0.3772, 0.0895, 0.3553]]}}, "notes_on_the_results": {"notes": ["DFT reaches this structure both by itself and after a learned potential has taken the relaxation's first steps. No distortion of lower symmetry was looked for, except any that an order of spins or orbitals brings, so the crystal may be unstable against one.", "Its volume ends 9% smaller than in the measured structure from which it began. The calculation leaves out thermal and zero-point expansion.", "The strongest bonds, judged by their lengths, form separate H₉SiC₃ON groups, and the shortest contact between those is H–H at 2.36 Å. Between atoms other than H it is Si–O at 2.95 Å.", "The relaxed crystal is itself among the listed phases, and the Materials Project or the COD lists a sample in its space group.", "No moments survive from a start with parallel spins.", "The band gap is indirect, from the zone-boundary point k = (0.5, 0, 0) to the zone-boundary point k = (0, 0.5, 0). The least direct gap lies at the zone-boundary point k = (0, 0.5, 0). Here k is in the reciprocal axes of the conventional cell."]}, "run_times": {"relaxation_and_ground_state": ["The learned potential PET-MAD, first guess at the structure, which DFT may not use (60 atoms): 36 s on 4 vCPUs (AMD EPYC).", "r²SCAN+rVV10 single point, 2 runs (60 atoms, 3×3×3 k-mesh, spin-polarised): 13 to 14 s each on 16 vCPUs (AMD EPYC).", "r²SCAN+rVV10 relaxation, 4 runs (60 atoms): from 14 s (72 k-points, 2 steps) to 29 s (3×3×3 k-mesh, 12 steps) on 16 vCPUs (AMD EPYC), summing to 77 s.", "r²SCAN+rVV10 single point with band energies, 2 runs (60 atoms, 24 k-points): 6 s (bands at 10 k-points) and 16 s (bands at 54 k-points) on 16 vCPUs (AMD EPYC).", "Together these used 36 vCPU-minutes."]}}